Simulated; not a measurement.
{"formula": "Cu2Fe3Nb(PO4)6", "space_group": "P1", "property": "effective masses", "method": {"name": "r²SCAN+U without spin–orbit coupling or phonons, as the bare bands' conductivity masses, averaged over each edge's carriers at 300 K", "program": "The DFT code and BoltzTraP2 26.3.1"}, "notes": ["A carrier's mass is the harmonic mean over directions.", "The distance to the next band is the least at one k-point, among the states within 0.1 eV of the edge.", "A density-of-states mass is that of one band with both spins which would hold as many carriers.", "The moments are held in their order, which a real crystal may have lost at 300 K. Another order, even of nearly the same energy, can halve or double a heavy mass.", "Values are capped at 50 mₑ. A heavier mass is only rough, and the interpolation's noise can make it far too light.", "These masses can depend strongly on the U, and with the same U two codes differed by a quarter in one of our tests. Real carriers in such a crystal may hop as small polarons, which are left out.", "Coordinates of k are in the reciprocal axes of the conventional cell.", "The remaining notes are on the crystal's structure and ground state.", "r²SCAN binds monovalent Cu in oxides too weakly against divalent Cu and the metal, by about 0.1 eV for each Cu atom in our test against measurement. So it makes Cu₂O unstable against CuO and Cu, though the real one is stable.", "r²SCAN+U can choose the wrong magnetic order, or give one to a crystal that really has none."], "caution": "Some of these results are doubtful; see the notes after them.", "values": {"electron_mass_mₑ": 40, "electron_masses_by_direction_mₑ": {"at 12° from a": 19, "at 18° from [11−1]": "over 50", "at 13° from the normal to the ab plane": "over 50"}, "electron_density_of_states_mass_mₑ": 9.7, "effective_density_of_conduction_states_at_300_K_per_cm3": 7.6e+20, "conduction_bottom_at": "zone-boundary point k = (0.5, −0.5, 0)", "distance_to_the_next_conduction_band_of_its_spin_eV": 1.65, "distance_to_the_conduction_bottom_of_the_other_spin_eV": 0.4, "hole_mass_mₑ": 10, "hole_masses_by_direction_mₑ": {"at 5° from a": 4.8, "at 27° from [110]": 16, "at 7° from the normal to the ab plane": "over 50"}, "hole_density_of_states_mass_mₑ": 5.2, "effective_density_of_valence_states_at_300_K_per_cm3": 3e+20, "valence_top_at": "zone-boundary point k = (0, 0.5, 0)", "distance_to_the_next_valence_band_of_its_spin_eV": 0.4, "distance_to_the_valence_top_of_the_other_spin_eV": 0.35}, "structure": {"cell": {"a": 8.337, "b": 8.358, "c": 8.605, "alpha": 117.89, "beta": 92.36, "gamma": 118.27}, "sites": [["Cu", "1a", 0, 0, 0], ["Cu", "1a", 0.491, 0.9819, 0.4861], ["Fe", "1a", 0.3526, 0.272, 0.6379], ["Fe", "1a", 0.6338, 0.6924, 0.3368], ["Fe", "1a", 0.85, 0.2753, 0.1381], ["Nb", "1a", 0.1342, 0.6944, 0.8394], ["P", "1a", 0.0377, 0.7768, 0.2403], ["P", "1a", 0.2522, 0.5033, 0.4503], ["P", "1a", 0.4405, 0.2014, 0.9569], ["P", "1a", 0.5585, 0.7706, 0.0228], ["P", "1a", 0.7302, 0.4488, 0.5116], ["P", "1a", 0.947, 0.1777, 0.7348], ["O", "1a", 0.0073, 0.4159, 0.806], ["O", "1a", 0.0582, 0.8174, 0.0766], ["O", "1a", 0.0945, 0.326, 0.2604], ["O", "1a", 0.1035, 0.1538, 0.6692], ["O", "1a", 0.1788, 0.616, 0.6047], ["O", "1a", 0.2323, 0.0104, 0.9278], ["O", "1a", 0.234, 0.9452, 0.4008], ["O", "1a", 0.3234, 0.4002, 0.5121], ["O", "1a", 0.3867, 0.7818, 0.9569], ["O", "1a", 0.4117, 0.692, 0.4416], ["O", "1a", 0.4319, 0.1615, 0.7642], ["O", "1a", 0.4608, 0.408, 0.104], ["O", "1a", 0.5241, 0.5574, 0.873], ["O", "1a", 0.5539, 0.8062, 0.2122], ["O", "1a", 0.5709, 0.2729, 0.5341], ["O", "1a", 0.5936, 0.174, 0.0173], ["O", "1a", 0.6698, 0.5704, 0.4666], ["O", "1a", 0.7515, 0.0237, 0.5767], ["O", "1a", 0.7544, 0.9562, 0.0458], ["O", "1a", 0.8079, 0.3406, 0.3732], ["O", "1a", 0.8793, 0.8047, 0.2975], ["O", "1a", 0.8893, 0.6255, 0.7103], ["O", "1a", 0.9346, 0.15, 0.8994], ["O", "1a", 0.9908, 0.5504, 0.1637]], "relaxed_in": "r²SCAN+U (U = 2.5 eV on Fe)", "starting_structure": "a calculated one from the Materials Project"}, "ground_state": {"method": "r²SCAN+U", "program": "dft", "energy_above_hull_meV_per_atom": 42, "magnetic_order": "ferrimagnetic"}, "notes_on_the_results": {"notes": ["Electrons, whose edge lies at the zone-boundary point k = (0.5, −0.5, 0): 19.0 mₑ at 12° from a, 61 at 18° from [11−1] and 190 at 13° from the normal to the ab plane, with a harmonic mean of 40.4. Their density-of-states mass, that of one band with both spins which would hold as many carriers as all their valleys do, is 9.70 mₑ. At the edge's own wavevector, the next band of its spin lies 1.79 eV higher. Among the states within 0.1 eV of the edge, that vertical distance falls to about 1.65 eV. The other spin's edge lies about 0.40 eV higher.", "Holes, whose edge lies at the zone-boundary point k = (0, 0.5, 0): 4.82 mₑ at 5° from a, 16.5 at 27° from [110] and 54 at 7° from the normal to the ab plane, with a harmonic mean of 10.5. Their density-of-states mass, that of one band with both spins which would hold as many carriers as all their valleys do, is 5.24 mₑ. At the edge's own wavevector, the next band of its spin lies 0.62 eV lower. Among the states within 0.1 eV of the edge, that vertical distance falls to about 0.40 eV. The other spin's edge lies about 0.35 eV lower.", "The gap of these bands, 0.71 eV, is well under HSE06's, 2.95, but HSE06 can overstate the gaps of such compounds, so either may be the nearer.", "The remaining notes are on the crystal's structure and ground state.", "The crystal's relaxation began in space group R3 with 36 atoms in the primitive cell, and didn't keep that symmetry.", "The crystal has moments on Cu, which has no U, and in our tests on such compounds the gap in r²SCAN+U was typically a third of HSE06's."], "on_the_method": {"known_error": "We have no test on magnets or on bands as narrow as its electrons' and holes', whose masses depend strongly on the functional and the U, and whose real carriers often hop as small polarons."}}, "run_times": {"this_property": ["r²SCAN+U single point with band energies, 4 runs (36 atoms, 5×5×5 k-mesh, spin-polarised): from 3.1 min (bands at 63 k-points) to 7.7 min (bands at 320 k-points) on 16 vCPUs (AMD EPYC), summing to 23 min.", "BoltzTraP2, band interpolation and Boltzmann transport (36 atoms, 7 bands, 326 irreducible k-points): 4 s on 4 vCPUs (AMD EPYC).", "Together these used 6.1 vCPU-hours."]}}